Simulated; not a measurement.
{"formula": "BaTeO3", "space_group": "P2_1/c", "property": "relaxed structure and formation energy", "method": {"name": "r²SCAN", "program": "dft", "known_error": "On oxides and halides in our tests, it missed measured formation enthalpies by 0.07 eV per atom and volumes by 1% on average. Its competing phases and elements may have used any of our builds. Put on one zero, their energies agreed within 0.13 meV per atom in nine of ten, but about one magnetic run in fifty ended in another state."}, "notes": ["The values with spin–orbit coupling rest on a further run, with no atom moved. All the others leave it out.", "The hull is built from a list of measured and predicted phases of these elements, in the same method. Most of those were relaxed by a learned potential and then loosely by DFT, which in a few left the potential's cell as it was.", "A label such as O1 counts that element's sites, in the structure's order.", "The formation energy is relative to bcc Ba, trigonal Te and O₂ molecules.", "The gap in r²SCAN is typically 20 to 30% too narrow, by our tests."], "values": {"formation_energy_eV_per_atom": -2.09, "energy_above_hull_meV_per_atom": 7, "cohesive_energy_eV_per_atom": 4.66, "band_gap_eV": 4.29, "gap_is_direct": false, "least_direct_gap_eV": 4.32, "density_g_per_cm3": 5.29, "volume_Å3_per_atom": 19.64, "magnetic_order": "none", "formation_energy_with_spin_orbit_eV_per_atom": -2.08, "band_gap_with_spin_orbit_eV": 4.26, "least_direct_gap_with_spin_orbit_eV": 4.29, "dimensions_of_bonding": 3, "is_polar": false, "nearest_neighbours_Å": {"Te–O": 1.86, "Ba–O": 2.66}, "neighbours": {"Ba": "7 O at 2.66 to 2.92 Å and 2 Te at 3.62 and 3.71 Å [1 more O at 3.71 Å]", "Te": "3 O (1 at 1.86, 1 at 1.87 and 1 at 1.88 Å) and 2 Ba at 3.62 and 3.71 Å", "O1": "1 Te at 1.88 Å and 3 Ba (1 at 2.73, 1 at 2.75 and 1 at 2.92 Å)", "O2": "1 Te at 1.86 Å and 2 Ba at 2.66 and 2.75 Å", "O3": "1 Te at 1.87 Å and 2 Ba at 2.73 and 2.86 Å"}, "lowest_mixture_of_other_formulas": [{"formula": "Ba3Te4O11", "space_group": "P-1", "share_of_atoms": 0.753, "formation_energy_eV_per_atom": -1.95, "structure_is_from": "the Materials Project"}, {"formula": "Ba3TeO6", "space_group": "P-1", "share_of_atoms": 0.233, "formation_energy_eV_per_atom": -2.497, "structure_is_by_analogy": true}, {"formula": "BaTe2", "space_group": "I4/mcm", "share_of_atoms": 0.014, "formation_energy_eV_per_atom": -1.43, "structure_is_from": "the Materials Project"}], "energy_above_that_mixture_meV_per_atom": -20}, "measured": ["Measured: band gap 4.2 eV (powder, diffuse reflectance).", "Measured: smallest direct gap 4.3 eV (powder, diffuse reflectance).", "Measured on BaTeO3 (P21/m): volume 18.76 Å³/atom (diffraction)."], "structure": {"cell": {"a": 7.158, "b": 7.575, "c": 9.009, "beta": 126.49}, "sites": [["Ba", "4e", 0.1416, 0.1344, 0.3697], ["Te", "4e", 0.367, 0.6689, 0.6061], ["O", "4e", 0.1021, 0.6863, 0.9868], ["O", "4e", 0.228, 0.0228, 0.9471], ["O", "4e", 0.3859, 0.5958, 0.8125]], "relaxed_in": "r²SCAN", "before_relaxation": {"source": "a calculated one from the Alexandria database", "space_group": "P2_1/c", "cell": {"a": 7.305, "b": 7.68, "c": 9.011, "beta": 125.33}, "sites": [["Ba", "4e", 0.1483, 0.129, 0.3747], ["Te", "4e", 0.3607, 0.6639, 0.5932], ["O", "4e", 0.0986, 0.6948, 0.9849], ["O", "4e", 0.2239, 0.0253, 0.9311], ["O", "4e", 0.3978, 0.5814, 0.8069]]}}, "notes_on_the_results": {"notes": ["DFT reaches this structure both by itself and after a learned potential has taken the relaxation's first steps. No distortion of lower symmetry was looked for, except any that an order of spins or orbitals brings, so the crystal may be unstable against one.", "Through its 7 O, Ba shares edges with 4 Ba and 1 Te, and corners with 2 Ba and 5 Te. Through its 3 O, Te shares an edge with 1 Ba, and corners with 5 Ba.", "The crystal lies 7 meV per atom above another structure of this formula, a measured one (COD 1524714) in space group P2_1/m. That structure has a formation energy of −2.097 eV per atom and 18.8 Å³ per atom, and is listed with 10 atoms in its primitive cell. On its own mesh of k-points, that structure's gap is 3.2 eV in r²SCAN.", "The relaxed crystal is itself among the listed phases, one built by analogy with a form of SrTeO₃.", "No moments survive from a start with parallel spins.", "The band gap is indirect, from the zone-boundary point k = (0.5, 0.5, −0.5) to Γ. The least direct gap lies at the zone-boundary point k = (0.5, 0, 0). Here k is in the reciprocal axes of the conventional cell."]}, "run_times": {"relaxation_and_ground_state": ["The learned potential PET-MAD, first guess at the structure, which DFT may not use (20 atoms): 15 s on 4 vCPUs (AMD EPYC).", "r²SCAN single point, 3 runs (20 atoms): from 13 s (16 k-points) to 26 s (24 k-points, spin-polarised) on 4 vCPUs (AMD EPYC), summing to 65 s.", "r²SCAN single point (20 atoms, 96 k-points): 7 s on 16 vCPUs (AMD EPYC).", "r²SCAN relaxation, 2 runs (20 atoms, 6 steps): 10 s (16 k-points) and 11 s (24 k-points) on 16 vCPUs (AMD EPYC).", "r²SCAN single point with band energies, 2 runs (20 atoms, 24 k-points): 8 s (bands at 25 k-points) and 12 s (bands at 72 k-points) on 16 vCPUs (AMD EPYC).", "r²SCAN+SOC single point with band energies (20 atoms, 16 k-points, bands at 13 k-points): 13 s on 16 vCPUs (AMD EPYC).", "Together these used 22 vCPU-minutes."]}}